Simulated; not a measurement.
{"formula": "PdV2O6", "space_group": "C2/m", "property": "effective masses", "method": {"name": "r²SCAN without spin–orbit coupling or phonons, as the bare bands' conductivity masses, averaged over each edge's carriers at 300 K", "program": "The DFT code and BoltzTraP2 26.3.1"}, "notes": ["A carrier's mass is the harmonic mean over directions.", "The distance to the next band is the least at one k-point, among the states within 0.1 eV of the edge.", "Coordinates of k are in the reciprocal axes of the conventional cell."], "caution": "Some of these results are doubtful; see the notes after them.", "values": {"electron_mass_mₑ": 1.6, "electron_masses_by_direction_mₑ": {"at 18° from c": 0.85, "at 18° from the normal to the bc plane": 2.5, "along b": 3.3}, "electron_density_of_states_mass_mₑ": 2.7, "effective_density_of_conduction_states_at_300_K_per_cm3": 1.1e+20, "conduction_bottom_at": "near k = (0, 0.23, 0)", "distance_to_the_next_conduction_band_eV": 1.04, "hole_mass_mₑ": 4.4, "hole_masses_by_direction_mₑ": {"at 23° from the normal to the ab plane": 3.1, "along b": 3.1, "at 5° from [10−1]": 24}, "hole_density_of_states_mass_mₑ": 7.8, "effective_density_of_valence_states_at_300_K_per_cm3": 5.4e+20, "valence_top_at": "near k = (0, 0.32, 0.5)", "distance_to_the_next_valence_band_eV": 0.71}, "structure": {"cell": {"a": 9.265, "b": 3.577, "c": 6.471, "beta": 110.94}, "sites": [["Pd", "2a", 0, 0, 0], ["V", "4i", 0.1911, 0, 0.6482], ["O", "4i", 0.0261, 0, 0.713], ["O", "4i", 0.3025, 0, 0.4277], ["O", "4i", 0.3391, 0, 0.8879]], "relaxed_in": "r²SCAN", "starting_structure": "a calculated one from the Alexandria database"}, "ground_state": {"method": "r²SCAN", "program": "dft", "energy_above_hull_meV_per_atom": 47, "magnetic_order": "none"}, "notes_on_the_results": {"notes": ["The gap of these bands, 0.38 eV, is well under HSE06's with spin–orbit coupling, 1.59, so their edges may be other states than the real ones, or have other shapes.", "The remaining notes are on the crystal's structure and ground state.", "Another structure of this formula, one from Alexandria in space group C2/c, lies 26 meV per atom below the crystal.", "In r²SCAN, a gap as narrow as this crystal's is often half the real one, or less."], "on_the_method": {"known_error": "We have no test on bands as narrow as its holes', whose masses depend strongly on the functional, and whose real carriers often hop as small polarons."}}, "run_times": {"this_property": ["r²SCAN single point with band energies, 2 runs (9 atoms, 240 k-points): 10 s (bands at 2 k-points) and 23 s (bands at 144 k-points) on 4 vCPUs (Intel Xeon).", "r²SCAN single point with band energies, 4 runs (9 atoms, 240 k-points): from 7 s (bands at 257 k-points) to 14 s (bands at 288 k-points) on 16 vCPUs (Intel Xeon), summing to 45 s.", "BoltzTraP2, band interpolation and Boltzmann transport (9 atoms, 2 bands, 649 irreducible k-points): 9 s on 4 vCPUs (AMD EPYC).", "Together these used 15 vCPU-minutes."]}}